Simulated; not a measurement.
{"formula": "La2Pd4InSn", "space_group": "P-3m1", "property": "relaxed structure and formation energy", "method": {"name": "r²SCAN", "program": "dft", "known_error": "On alloys and other crystals with few anions or none in our tests, it missed measured formation enthalpies by 0.05 eV per atom and volumes by 1.5% on average. Its competing phases and elements may have used any of our builds. Put on one zero, their energies agreed within 0.13 meV per atom in nine of ten, but about one magnetic run in fifty ended in another state."}, "notes": ["A learned potential took the relaxation's first steps, and DFT finished it. No distortion of lower symmetry was looked for, except any that an order of spins or orbitals brings, so the crystal may be unstable against one.", "The values with spin–orbit coupling rest on a further run, with no atom moved. All the others leave it out.", "The hull is built from a list of measured and predicted phases of these elements, in the same method. Most of those were relaxed by a learned potential and then loosely by DFT, which in a few left the potential's cell as it was.", "In our tests the cohesive energies of 22 transition metals missed by 0.4 eV per atom on average, and a compound carries its elements' errors in proportion.", "The states at the Fermi level are averaged over about 0.1 eV.", "A label such as Pd1 counts that element's sites, in the structure's order.", "Our list of phases has no other structure of this formula, so none was compared.", "r²SCAN puts grey tin, the reference for Sn, about 0.1 eV per atom too far below white tin, the metal (against the real difference in Mehl et al., arXiv:2010.07168). So a metal's formation energy can be about 0.1 eV too high for each Sn atom, as our fit to measured intermetallics also finds, with a wide scatter. That changes its energy above the hull only where elemental Sn is a competing phase."], "values": {"formation_energy_eV_per_atom": -0.862, "energy_above_hull_meV_per_atom": 16, "cohesive_energy_eV_per_atom": 4.6, "band_gap_eV": 0.0, "states_at_fermi_level_per_eV_per_atom": 0.52, "unenhanced_sommerfeld_coefficient_mJ_per_K2_per_mol_of_atoms": 1.23, "density_g_per_cm3": 8.8, "volume_Å3_per_atom": 22.1, "magnetic_order": "none", "formation_energy_with_spin_orbit_eV_per_atom": -0.861, "band_gap_with_spin_orbit_eV": 0.0, "states_at_fermi_level_with_spin_orbit_per_eV_per_atom": 0.52, "dimensions_of_bonding": 3, "is_polar": false, "nearest_neighbours_Å": {"Pd–In": 2.78, "Pd–Sn": 2.79, "La–Pd": 3.05}, "neighbours": {"La": "8 Pd at 3.05 to 3.16 Å, 3 Sn at 3.57 Å and 3 In at 3.58 Å", "Pd1": "3 Sn at 2.79 Å, 4 Pd (3 at 3.06 and 1 at 3.27 Å) and 4 La (1 at 3.06 and 3 at 3.14 Å)", "Pd2": "3 In at 2.78 Å, 4 Pd (3 at 3.03 and 1 at 3.27 Å) and 4 La (1 at 3.05 and 3 at 3.16 Å)", "In": "6 Pd at 2.78 Å and 6 La at 3.58 Å [distorted icosahedron]", "Sn": "6 Pd at 2.79 Å and 6 La at 3.57 Å"}, "lowest_mixture_of_other_formulas": [{"formula": "LaPdSn", "space_group": "P-62m", "share_of_atoms": 0.328, "formation_energy_eV_per_atom": -0.985, "structure_is_from": "the Materials Project"}, {"formula": "LaPd3In2", "space_group": "Pnma", "share_of_atoms": 0.281, "formation_energy_eV_per_atom": -0.795, "structure_is_by_analogy": true}, {"formula": "La4Pd12Sn", "space_group": "Im-3m", "share_of_atoms": 0.266, "formation_energy_eV_per_atom": -0.85, "structure_is_from": "Alexandria"}, {"formula": "LaPd2In", "space_group": "P6_3/mmc", "share_of_atoms": 0.125, "formation_energy_eV_per_atom": -0.85, "structure_is_from": "the Materials Project"}], "energy_above_that_mixture_meV_per_atom": 16}, "structure": {"cell": {"a": 4.664, "c": 9.384}, "sites": [["La", "2d", "1/3", "2/3", 0.251], ["Pd", "2d", "1/3", "2/3", 0.5775], ["Pd", "2d", "1/3", "2/3", 0.9257], ["In", "1a", 0, 0, 0], ["Sn", "1b", 0, 0, 0.5]], "relaxed_in": "r²SCAN", "before_relaxation": {"source": "a calculated one from the Open Quantum Materials Database", "space_group": "P-3m1", "cell": {"a": 4.618, "c": 9.467}, "sites": [["La", "2d", "1/3", "2/3", 0.2506], ["Pd", "2d", "1/3", "2/3", 0.582], ["Pd", "2d", "1/3", "2/3", 0.92], ["In", "1a", 0, 0, 0], ["Sn", "1b", 0, 0, 0.5]]}}, "notes_on_the_results": {"notes": ["The formation energy is relative to double hcp La, fcc Pd (ferromagnetic in r²SCAN, unlike the real metal; the moments lower that metal by about 10 meV per Pd atom), tetragonal In and grey Sn.", "No lower state came from starting with parallel or opposed spins. The first, coarse run had moments, which died in the relaxation."]}, "run_times": {"relaxation_and_ground_state": ["The learned potential PET-MAD, first guess at the structure, which DFT may not use (8 atoms): 14 s on 4 vCPUs (AMD EPYC).", "r²SCAN single point, 8 runs (8 atoms): from 8 s (243 k-points, light settings) to 20 s (243 k-points, spin-polarised, light settings) on 4 vCPUs (AMD EPYC), summing to 1.9 min.", "r²SCAN single point, 4 runs (16 atoms, 128 k-points, spin-polarised, light settings): 11 to 19 s each on 16 vCPUs (AMD EPYC), summing to 62 s.", "r²SCAN relaxation, 2 runs (8 atoms, 243 k-points, spin-polarised, 6 steps): 13 to 14 s each on 16 vCPUs (AMD EPYC).", "r²SCAN single point with band energies (8 atoms, 375 k-points, bands at 153 k-points): 9 s on 16 vCPUs (AMD EPYC).", "r²SCAN single point with density of states (8 atoms, 144 k-points, 1,152-point k-mesh for the density of states): 17 s on 4 vCPUs (AMD EPYC).", "r²SCAN+SOC single point with density of states (8 atoms, 144 k-points, 1,152-point k-mesh for the density of states): 19 s on 16 vCPUs (AMD EPYC).", "Together these used 41 vCPU-minutes."]}}